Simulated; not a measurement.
{"formula": "Nb2AlC", "space_group": "P6_3/mmc", "property": "the optical frequencies, with the atoms that move in each", "method": {"name": "lattice dynamics at Γ, starting from the crystal as relaxed in PBE", "program": "our DFT code", "run_in": "PBE", "as_run": ["Our DFT code calculated the vibrations at Γ by perturbation theory in PBE, for the relaxed crystal."], "in_general": "The harmonic frequencies at the zone centre of the primitive cell are calculated in the ground state's own method and magnetic order, for a metal or an insulator. They leave out the longitudinal shift, anharmonicity and the rest of the zone, so they can't show that a crystal is stable. Against 15 or more crystals' measurements, r²SCAN's and HSE06's highest frequency was typically 2 or 3% off, more if soft. Our DFT code gives the force constants, or VASP the forces on displaced atoms, from which our own scripts take them. The scripts impose the crystal's symmetry and the acoustic sum rule, and find the modes."}, "notes": ["Our DFT code calculated the vibrations at Γ by perturbation theory in PBE, for the relaxed crystal."], "structure": {"cell": {"a": 3.119, "c": 13.94}, "sites": [["Nb", "4f", "1/3", "2/3", 0.5888], ["Al", "2c", "1/3", "2/3", 0.25], ["C", "2a", 0, 0, 0]], "relaxed_in": "PBE", "starting_structure": "a calculated one from the Materials Project"}, "values": {"lowest_optical_vibration_at_Γ_in_cm⁻¹": 82, "highest_vibration_at_Γ_without_the_longitudinal_shift_in_cm⁻¹": 633}, "notes_on_the_results": {"notes": ["Optical vibrations at Γ in cm⁻¹, each with the element that has the largest share of its kinetic energy: 82 (×2, 94% Nb), 122 (94% Nb), 145 (×2, 54% Al), 177 (×2, 100% Nb), 179 (×2, 88% Al), 192 (×2, 54% Nb), 217 (76% Nb), 247 (100% Nb), 337 (76% Al), 341 (88% Al), 614 (94% C), 616 (94% C), 632 (×2, 94% C), 633 (×2, 94% C).", "Each element's frequency in cm⁻¹, if one of its atoms moved in every primitive cell, all in step, with the other atoms held, as a root mean square over sites and directions: Nb 188, Al 228 and C 609. That leaves out the forces between an atom and its own copies, the nearest 3.1 Å away, so an atom that moved alone could be far faster. The root mean square of all the frequencies at Γ, with the three acoustic ones as zero, is 352 cm⁻¹."]}, "run_times": {"this_calculation": ["Our DFT code, PBE DFPT Γ-point phonons with their ground state (8 atoms, 1,024 k-points): 37 s on 16 vCPUs (AMD EPYC)."]}}